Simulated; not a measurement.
{"material": "amorphous Si₇₁B₂₃P₆ oxide", "family": "silicate glasses and oxynitrides", "design": {"base": "Si", "second": "P", "second_percent": 6, "third": "B", "third_percent": 23, "fourth": null, "fourth_percent": 0, "nitrogen": 0}, "nominal_atomic_percent": {"B": 7.89, "O": 65.69, "P": 2.06, "Si": 24.36}, "method": "One cell of this glass, which learned potentials quenched from the melt and DFT then relaxed. One cell's values scatter about the glass's. Springs kept the hot anions from pairing. So fast a quench leaves more disorder than a real glass has, and the composition may really crystallise or unmix. VASP then calculated the cells in r²SCAN+rVV10 at one k-point, without spin. A cell counts as relaxed if no force is over 0.15 eV/Å. A learned potential proposes how the ions follow a strain or a field, and directions in which it slides are pinned. That can leave one cell's modulus a fifth too high. The moduli are Voigt's averages, an upper bound. Neighbours are counted within 1.32 times the cation's usual distance to its three nearest anions, and their means are over the cations. The mean bond length averages each kind of bond's median. The formation energy is from the elements' crystals and molecules, whose runs had their own cutoff and k-meshes, with no correction. The electrons' responses are plain r²SCAN's. The spectrum is of independent electrons on a finer mesh, with the empty bands raised by HSE06's shift. Tauc's line is fitted where α is 30,000 to 200,000 per cm, and no gap is given where it ends well below the cells' lowest transitions. The index is at 633 nm, from ε∞ in a finite field, with that spectrum's dispersion.", "check_against_measurements": {"summary": "Against measurements on dense films and bulk glasses of oxides and oxynitrides, this method's mean error, and its root-mean-square error in a change, were: density 1% low and 5% (45 cases); Young's modulus 18% low and 21% (29 cases); index 1% high and 3% (34 cases); dielectric constant κ 3% low and 37% (76 cases); Tauc gap 13% low and 23% (31 cases, and 1 with no value). Over amorphous materials of all sorts, they were 1% high and 2% for 50 bond lengths, and 1% high and 13% for 53 coordination numbers. No formation energy or thermal conductivity was compared.", "properties": {"density": {"bar": "met", "least_change_taken_as_resolved": "12%"}, "Young's modulus": {"bar": "missed, with an error in a change of 21% (23% among films), against a bar of 11% and 64% for predicting no change", "least_change_taken_as_resolved": "26%"}, "refractive index": {"bar": "missed, with an error in a change of 4.1% among films, against a bar of 3.5% and 19% for predicting no change", "least_change_taken_as_resolved": "7%"}, "dielectric constant κ": {"bar": "missed, with an error in a change of 37% (45% among films), against a bar of 15% and 90% for predicting no change", "least_change_taken_as_resolved": "57%"}, "Tauc gap": {"bar": "missed, with an error in a change of 23%, against a bar of 9% and 39% for predicting no change", "least_change_taken_as_resolved": "26%"}, "mean bond length": {"bar": "missed, with an error in a change of 2.7% among films, against a bar of 2% and 22% for predicting no change", "least_change_taken_as_resolved": "4%"}, "mean coordination number": {"bar": "missed, with an error in a change of 13% (15% among films), against a bar of 10% and 69% for predicting no change", "least_change_taken_as_resolved": "17%"}}}, "atoms_in_the_cell": {"B": 8, "O": 67, "P": 2, "Si": 25}, "density_g_per_cm3": 2.19, "youngs_modulus_gpa": 45.868, "mean_coordination": 3.771, "mean_bond_length_angstrom": 1.57, "formation_energy_ev_per_atom": -2.837, "bulk_modulus_gpa": 25.33, "shear_modulus_gpa": 19.141, "failures": [], "structure_from_the_learned_potential": {"cubic_cell_side_angstrom": 11.332, "positions_angstrom": {"B": [[0.342, 0.915, 4.78], [10.874, 8.292, 8.177], [1.791, 1.29, 2.606], [3.384, 10.703, 9.95], [7.842, 4.885, 3.95], [3.754, 10.03, 6.145], [5.872, 10.596, 2.689], [4.007, 2.353, 3.523]], "O": [[6.927, 0.092, 9.829], [10.467, 2.409, 7.861], [3.722, 9.631, 4.827], [6.222, 10.556, 4.019], [3.679, 10.589, 11.275], [7.445, 6.181, 3.924], [9.575, 7.349, 2.551], [4.646, 6.441, 9.621], [6.764, 4.781, 9.707], [10.546, 8.564, 9.46], [1.72, 6.247, 1.875], [4.556, 4.319, 11.126], [4.315, 11.201, 9.09], [3.154, 4.847, 6.45], [2.163, 10.27, 9.48], [6.256, 6.29, 0.399], [7.105, 8.337, 1.694], [0.333, 4.564, 3.415], [5.971, 8.103, 4.841], [9.093, 7.235, 11.253], [5.236, 6.888, 2.577], [10.64, 5.473, 1.129], [8.645, 9.789, 10.711], [9.495, 0.692, 9.48], [8.103, 7.842, 8.911], [4.926, 5.712, 4.823], [1.434, 3.37, 7.705], [5.259, 2.005, 10.238], [4.62, 10.166, 2.347], [7.619, 3.459, 7.593], [7.17, 1.914, 5.455], [2.659, 10.252, 6.893], [10.668, 6.622, 4.784], [2.352, 7.243, 10.814], [0.633, 1.893, 5.676], [8.631, 0.816, 0.535], [10.969, 4.28, 5.975], [3.64, 3.441, 4.264], [2.499, 8.81, 1.56], [7.931, 1.733, 2.943], [2.238, 5.638, 8.794], [9.136, 4.514, 4.13], [9.008, 3.29, 9.829], [6.731, 11.074, 1.774], [1.207, 1.27, 1.355], [1.267, 3.805, 1.014], [5.351, 3.519, 6.282], [11.234, 9.105, 3.589], [3.823, 3.562, 8.713], [9.009, 5.541, 8.534], [0.07, 2.286, 10.452], [0.664, 8.816, 7.645], [9.159, 9.021, 4.687], [7.729, 6.672, 6.657], [10.054, 7.488, 7.394], [5.304, 1.899, 3.488], [6.869, 3.944, 3.76], [10.637, 0.048, 5.018], [0.124, 7.954, 0.753], [5.104, 10.1, 6.528], [1.061, 0.776, 3.633], [5.975, 1.398, 7.754], [3.085, 1.715, 2.739], [4.837, 8.28, 0.535], [2.689, 2.356, 10.756], [3.075, 8.101, 8.404], [9.321, 10.88, 2.753]], "P": [[5.961, 7.513, 1.327], [8.638, 6.876, 7.771]], "Si": [[9.075, 8.378, 10.131], [1.685, 7.572, 0.923], [8.402, 0.031, 10.47], [5.38, 9.567, 4.981], [10.163, 7.023, 1.101], [10.14, 2.177, 9.431], [8.181, 0.428, 2.034], [3.087, 6.86, 9.435], [0.669, 4.999, 1.886], [1.271, 2.412, 0.203], [6.533, 2.561, 6.798], [2.107, 9.373, 8.121], [10.092, 10.23, 4.012], [10.145, 7.903, 3.955], [4.302, 4.375, 5.423], [5.636, 0.81, 9.213], [5.552, 5.454, 10.522], [10.611, 5.01, 4.58], [2.67, 4.36, 7.902], [8.069, 4.246, 8.924], [4.044, 3.052, 10.24], [5.923, 6.707, 4.078], [6.819, 2.335, 3.926], [3.877, 9.499, 1.101], [0.182, 2.981, 6.777]]}}, "structure_relaxed_by_dft": {"cubic_cell_side_angstrom": 11.338, "positions_angstrom": {"B": [[0.337, 0.908, 4.79], [10.866, 8.299, 8.175], [1.796, 1.277, 2.608], [3.375, 10.714, 9.955], [7.857, 4.884, 3.951], [3.745, 10.047, 6.146], [5.875, 10.614, 2.69], [4.018, 2.349, 3.525]], "O": [[6.929, 0.102, 9.841], [10.48, 2.425, 7.879], [3.723, 9.664, 4.815], [6.221, 10.578, 4.024], [3.668, 10.586, 11.28], [7.455, 6.183, 3.93], [9.576, 7.34, 2.559], [4.645, 6.452, 9.624], [6.765, 4.791, 9.705], [10.54, 8.562, 9.463], [1.73, 6.237, 1.861], [4.557, 4.329, 11.136], [4.317, 11.212, 9.102], [3.167, 4.86, 6.454], [2.15, 10.294, 9.475], [6.257, 6.301, 0.394], [7.126, 8.343, 1.667], [0.339, 4.571, 3.419], [5.964, 8.118, 4.837], [9.1, 7.237, 11.264], [5.263, 6.906, 2.573], [10.65, 5.473, 1.129], [8.641, 9.793, 10.715], [9.494, 0.693, 9.481], [8.1, 7.838, 8.922], [4.94, 5.718, 4.82], [1.451, 3.37, 7.706], [5.26, 2.012, 10.245], [4.627, 10.179, 2.344], [7.625, 3.46, 7.6], [7.183, 1.917, 5.461], [2.649, 10.261, 6.893], [10.671, 6.618, 4.796], [2.353, 7.262, 10.818], [0.631, 1.869, 5.705], [8.644, 0.814, 0.535], [10.986, 4.272, 5.98], [3.654, 3.445, 4.263], [2.507, 8.805, 1.572], [7.945, 1.724, 2.948], [2.241, 5.646, 8.798], [9.149, 4.512, 4.14], [9.007, 3.294, 9.841], [6.745, 11.08, 1.776], [1.232, 1.249, 1.345], [1.259, 3.787, 1.026], [5.36, 3.524, 6.28], [11.241, 9.095, 3.594], [3.836, 3.578, 8.718], [9.013, 5.546, 8.529], [0.064, 2.28, 10.467], [0.65, 8.828, 7.647], [9.157, 9.016, 4.689], [7.715, 6.681, 6.671], [10.038, 7.498, 7.393], [5.318, 1.893, 3.493], [6.884, 3.941, 3.76], [10.641, 0.03, 5.022], [0.123, 7.956, 0.767], [5.104, 10.108, 6.533], [1.035, 0.796, 3.628], [5.974, 1.405, 7.76], [3.089, 1.696, 2.765], [4.846, 8.291, 0.542], [2.689, 2.37, 10.756], [3.066, 8.12, 8.411], [9.335, 10.874, 2.749]], "P": [[5.975, 7.526, 1.319], [8.632, 6.882, 7.776]], "Si": [[9.073, 8.38, 10.142], [1.687, 7.575, 0.925], [8.406, 0.03, 10.475], [5.383, 9.585, 4.987], [10.167, 7.022, 1.107], [10.143, 2.18, 9.443], [8.198, 0.422, 2.035], [3.087, 6.874, 9.438], [0.672, 4.994, 1.886], [1.273, 2.402, 0.203], [6.539, 2.565, 6.803], [2.093, 9.387, 8.121], [10.098, 10.221, 4.015], [10.144, 7.896, 3.964], [4.31, 4.382, 5.422], [5.636, 0.814, 9.22], [5.554, 5.464, 10.524], [10.625, 5.005, 4.588], [2.678, 4.369, 7.906], [8.074, 4.252, 8.929], [4.046, 3.062, 10.246], [5.935, 6.717, 4.08], [6.831, 2.331, 3.928], [3.878, 9.507, 1.105], [0.191, 2.976, 6.788]]}}, "run_times": ["melt and quench on the learned potential PET-MAD-S 1.6 (with VASP's single points, to correct its pressure), 6 runs (99 to 102 atoms): 4,566 to 5,981 s each on 4 vCPUs (AMD EPYC).", "r²SCAN+rVV10 relaxation in VASP, 6 runs (99 to 102 atoms): 190 to 854 s each on 16 vCPUs (AMD EPYC, Intel Xeon).", "r²SCAN response to a field in VASP, 4 runs (99 to 102 atoms): 1,944 to 5,755 s each on 16 vCPUs (AMD EPYC).", "r²SCAN response to a field in VASP (again, by damped steps, as the Born charges had missed their sum rule), 3 runs (99 to 102 atoms): 1,089 to 2,491 s each on 16 vCPUs (AMD EPYC, Intel Xeon).", "r²SCAN+rVV10 force constants in VASP, 4 runs (99 to 102 atoms): 378 to 977 s each on 16 vCPUs (AMD EPYC, Intel Xeon).", "r²SCAN+rVV10 elastic constants in VASP, 6 runs (99 to 102 atoms): 759 to 1,349 s each on 16 vCPUs (AMD EPYC, Intel Xeon).", "HSE06 levels in VASP, 4 runs (99 to 102 atoms): 158 to 221 s each on 16 vCPUs (AMD EPYC, Intel Xeon).", "r²SCAN optical spectrum in VASP, 4 runs (99 to 102 atoms): 551 to 1,055 s each on 16 vCPUs (AMD EPYC, Intel Xeon)."]}